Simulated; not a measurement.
{"formula": "ZrGeTeSe3", "space_group": "Cmc2_1", "property": "electronic permittivity and Born charges", "method": {"name": "HSE06 perturbation theory, with the ions held, on the structure from r²SCAN+rVV10", "program": "dft", "known_error": "In our tests of HSE06 on 19 crystals without moments, the electronic permittivity was typically 2% from the measured one, and at worst 35% too low."}, "notes": ["The structure's stability wasn't tested in HSE06.", "The values leave out spin–orbit coupling.", "The remaining notes are on the crystal's structure and ground state.", "Without spin–orbit coupling, a narrow gap in r²SCAN+rVV10 of a compound of Sb, Te, Hg or Tl can be too wide as well as too narrow."], "caution": "Some of these results are doubtful; see the notes after them.", "values": {"electronic_permittivity": null, "refractive_index": null, "principal_refractive_indices": null, "birefringence": null, "reflectance_below_the_gap": null, "electronic_polarisability_Å3_per_formula_unit": null, "electronic_permittivity_tensor": null, "born_charges_e": null}, "structure": {"cell": {"a": 3.809, "b": 15.525, "c": 10.478}, "sites": [["Zr", "4a", 0, 0.1543, 0], ["Ge", "4a", 0, 0.2779, 0.2011], ["Te", "4a", 0, 0.4029, 0.6996], ["Se", "4a", 0, 0.1207, 0.7329], ["Se", "4a", 0, 0.2275, 0.4256], ["Se", "4a", 0, 0.4737, 0.4807]], "relaxed_in": "r²SCAN+rVV10", "starting_structure": "a calculated one from the Open Quantum Materials Database"}, "ground_state": {"method": "r²SCAN+rVV10", "program": "dft", "energy_above_hull_meV_per_atom": 15, "magnetic_order": "none"}, "notes_on_the_results": {"notes": ["Those differ slightly, which adds to the error of any difference between the runs, and can by itself fail a check.", "The numbers that follow are only as calculated, and are too unsure to count as results. The response to a field didn't converge with the k-points of our usual mesh, and no finer one was run.", "Electronic permittivity ε∞, with the ions held: 10.02 along a, 7.36 along b and 10.48 along c, with a mean of 9.29. Well below the gap and above the vibrations, the mean gives a refractive index of 3.047, and the birefringence is 0.526. Light that passes straight through the layers has indices of 3.165 and 3.238, which differ by 0.073.", "Born charges in e, as means over directions: Zr +2.81 (principal values +0.96, +3.28 and +4.19), Ge +2.43 (principal values +1.37, +2.32 and +3.59), Te −0.66 (principal values −1.20, −0.89 and +0.10), Se1 −1.75 (principal values −2.72, −1.88 and −0.64), Se2 −2.22 (principal values −3.15, −2.61 and −0.90), Se3 −0.60 (principal values −1.56, −0.59 and +0.35).", "Where the gap without exact exchange is narrow or closed, as it is here, HSE06's electronic permittivity can be far off."]}, "run_times": {"this_property": ["HSE06 single point (12 atoms, 48 k-points): 70 s on 16 vCPUs (Intel Xeon).", "HSE06 DFPT permittivity and Born charges with their ground state (12 atoms, 48 k-points): 33 min on 32 vCPUs (Intel Xeon).", "r²SCAN DFPT permittivity and Born charges with their ground state (12 atoms, 48 k-points): 4.2 min on 16 vCPUs (Intel Xeon).", "r²SCAN DFPT permittivity and Born charges with their ground state (12 atoms, 120 k-points, further k-points of its own for the field's response): 3.7 min on 16 vCPUs (Intel Xeon).", "Together these used 20 vCPU-hours."]}}